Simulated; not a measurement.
{"formula": "Sc2Rh2Zn", "space_group": "C2/c", "property": "relaxed structure and formation energy", "method": {"name": "r²SCAN", "program": "dft", "known_error": "On alloys and other crystals with few anions or none in our tests, it missed measured formation enthalpies by 0.05 eV per atom and volumes by 1.5% on average. Its competing phases and elements may have used any of our builds. Put on one zero, their energies agreed within 0.13 meV per atom in nine of ten, but about one magnetic run in fifty ended in another state."}, "notes": ["The hull is built from a list of measured and predicted phases of these elements, in the same method. Most of those were relaxed by a learned potential and then loosely by DFT, which in a few left the potential's cell as it was.", "In our tests the cohesive energies of 22 transition metals missed by 0.4 eV per atom on average, and a compound carries its elements' errors in proportion.", "The states at the Fermi level are averaged over about 0.1 eV.", "The formation energy is relative to hcp Sc (ferromagnetic in r²SCAN, unlike the real metal; the moments lower that metal by about 40 meV per Sc atom), fcc Rh and hcp Zn.", "Our list of phases has no other structure of this formula, so none was compared."], "values": {"formation_energy_eV_per_atom": -0.777, "energy_above_hull_meV_per_atom": 137, "cohesive_energy_eV_per_atom": 4.86, "band_gap_eV": 0.0, "states_at_fermi_level_per_eV_per_atom": 0.54, "unenhanced_sommerfeld_coefficient_mJ_per_K2_per_mol_of_atoms": 1.27, "density_g_per_cm3": 6.92, "volume_Å3_per_atom": 17.32, "magnetic_order": "none", "dimensions_of_bonding": 3, "is_polar": false, "nearest_neighbours_Å": {"Rh–Zn": 2.52, "Sc–Rh": 2.69}, "neighbours": {"Sc": "6 Rh at 2.69 to 3.21 Å, 4 Zn at 2.97 to 3.30 Å and 5 Sc at 3.25 to 3.67 Å", "Rh": "2 Zn at 2.52 and 2.55 Å, 2 Rh at 2.61 and 2.94 Å and 6 Sc at 2.69 to 3.21 Å", "Zn": "4 Rh (2 at 2.52 and 2 at 2.55 Å) and 8 Sc at 2.97 to 3.30 Å"}, "lowest_mixture_of_other_formulas": [{"formula": "ScRh", "space_group": "Pm-3m", "share_of_atoms": 0.7, "formation_energy_eV_per_atom": -1.075, "structure_is_from": "the Materials Project"}, {"formula": "ScRhZn4", "space_group": "F-43m", "share_of_atoms": 0.3, "formation_energy_eV_per_atom": -0.537, "structure_is_from": "Alexandria"}], "energy_above_that_mixture_meV_per_atom": 137}, "structure": {"cell": {"a": 9.84, "b": 5.023, "c": 7.427, "beta": 109.29}, "sites": [["Sc", "8f", 0.148, 0.1549, 0.1514], ["Rh", "8f", 0.1301, 0.3487, 0.5097], ["Zn", "4e", 0, 0.6808, 0.25]], "relaxed_in": "r²SCAN", "before_relaxation": {"source": "a guess, made by putting other elements into a known structure and scaling its cell", "space_group": "C2/c", "cell": {"a": 9.47, "b": 5.165, "c": 7.528, "beta": 108.46}, "sites": [["Sc", "8f", 0.1469, 0.1512, 0.1499], ["Rh", "8f", 0.1318, 0.3538, 0.5215], ["Zn", "4e", 0, 0.6326, 0.25]]}}, "notes_on_the_results": {"notes": ["DFT reaches this structure both by itself and after a learned potential has taken the relaxation's first steps. No distortion of lower symmetry was looked for, except any that an order of spins or orbitals brings, so the crystal may be unstable against one.", "No lower state came from starting with parallel or opposed spins."]}, "run_times": {"relaxation_and_ground_state": ["The learned potential PET-MAD, first guess at the structure, which DFT may not use (10 atoms): 10 s on 4 vCPUs (Intel Xeon).", "r²SCAN single point, 3 runs (10 atoms): from 14 s (72 k-points, spin-polarised) to 17 s (192 k-points, light settings) on 4 vCPUs (AMD EPYC), summing to 46 s.", "r²SCAN single point, 9 runs: from 7 s (10 atoms, 192 k-points, spin-polarised, light settings) to 20 s (20 atoms, 96 k-points, spin-polarised, light settings) on 16 vCPUs (AMD EPYC), summing to 1.8 min.", "r²SCAN relaxation, 2 runs (10 atoms): 11 s (98 k-points, 5 steps) and 14 s (240 k-points, 7 steps) on 16 vCPUs (AMD EPYC).", "r²SCAN single point with band energies (10 atoms, 288 k-points, bands at 369 k-points): 21 s on 16 vCPUs (AMD EPYC).", "Together these used 45 vCPU-minutes."]}}